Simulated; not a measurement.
{"formula": "LaBi5O9", "space_group": "Cm", "property": "Seebeck coefficient against doping and temperature", "of": {"carriers": "electrons"}, "method": {"name": "Boltzmann equation at a constant relaxation time, on HSE06's bands with spin–orbit coupling, as our own script fitted them to its levels and r²SCAN's", "program": "The DFT code and BoltzTraP2 26.3.1", "known_error": "In our only tests with gaps over 1 eV in r²SCAN, on three oxides and TiCoSb, whose gaps reach 2.2 eV, it fell short of all 14 measured coefficients, typically by a third. Our checks add no k-points between the lines that a note describes, so a value can occasionally be off by several times what they show, above all where many bands cross near an edge, as in a supercell."}, "notes": ["Each mass is that of one parabolic band with as many electrons and the same conductivity or Seebeck coefficient.", "While one sign of carrier conducts, the coefficient depends on how the relaxation time changes with energy, and not on its length. The second set of values has scattering in proportion to the density of states, which in doped crystals missed measurements by more, nearly always falling short, and sometimes had the wrong sign.", "The highest power factor is sought among the dopings of 10¹⁷ to 10²¹ per cm³ that give the coefficient the carriers' own sign, and leave the Fermi level within 0.5 eV of the gap.", "Doping only moves the Fermi level in the static crystal's bands, which is crude at 10²¹ per cm³. Phonon drag and polarons are left out, and whether the crystal can be so doped or so heated isn't calculated.", "The remaining notes are on the crystal's structure and ground state.", "The gap in r²SCAN+rVV10 is typically 20 to 30% too narrow, by our tests."], "caution": "Some of these results are doubtful; see the notes after them.", "structure": {"cell": {"a": 18.381, "b": 3.945, "c": 6.868, "beta": 98.83}, "sites": [["La", "2a", 0, 0, 0], ["Bi", "2a", 0.1603, 0, 0.4191], ["Bi", "2a", 0.3268, 0, 0.0875], ["Bi", "2a", 0.494, 0, 0.5027], ["Bi", "2a", 0.6639, 0, 0.8799], ["Bi", "2a", 0.8231, 0, 0.6035], ["O", "2a", 0.0418, 0, 0.3732], ["O", "2a", 0.133, 0, 0.0575], ["O", "2a", 0.2248, 0, 0.7384], ["O", "2a", 0.3374, 0, 0.4284], ["O", "2a", 0.4417, 0, 0.1295], ["O", "2a", 0.5451, 0, 0.8274], ["O", "2a", 0.6304, 0, 0.541], ["O", "2a", 0.8439, 0, 0.9406], ["O", "2a", 0.9374, 0, 0.6509]], "relaxed_in": "r²SCAN+rVV10", "starting_structure": "a calculated one from the Alexandria database"}, "values": {"net_doping_per_cm3": [1e+18, 1e+19, 1e+20, 1e+21], "seebeck_coefficient_microvolt_per_K": {"300 K": [-568, -370, -175, -34], "600 K": [-633, -434, -237, -71], "900 K": [-674, -475, -278, -100]}, "seebeck_coefficient_with_scattering_by_density_of_states_microvolt_per_K": {"300 K": [-556, -359, -170, -11], "600 K": [-623, -424, -227, -35], "900 K": [-653, -454, -256, -58]}, "seebeck_coefficient_by_axis_microvolt_per_K": {"best conducting": {"300 K": [-567, -369, -174, -33], "600 K": [-632, -434, -236, -72], "900 K": [-674, -476, -278, -104]}, "second": {"300 K": [-571, -373, -177, -31], "600 K": [-633, -435, -237, -62], "900 K": [-669, -471, -273, -87]}, "third": {"300 K": [-538, -340, -150, -117], "600 K": [-644, -446, -259, -174], "900 K": [-748, -550, -360, -188]}}, "conductivity_over_relaxation_time_1e18_per_ohm_m_s": {"300 K": [0.022, 0.22, 2.2, 21], "600 K": [0.022, 0.22, 2.1, 21], "900 K": [0.021, 0.21, 2.1, 20]}, "conductivity_over_relaxation_time_by_axis_1e18_per_ohm_m_s": {"best conducting": {"300 K": [0.035, 0.35, 3.5, 33], "600 K": [0.035, 0.35, 3.4, 33], "900 K": [0.034, 0.34, 3.4, 33]}, "second": {"300 K": [0.029, 0.29, 2.9, 28], "600 K": [0.029, 0.29, 2.9, 27], "900 K": [0.028, 0.28, 2.8, 26]}, "third": {"300 K": [0.0014, 0.013, 0.12, 1.3], "600 K": [0.0012, 0.012, 0.11, 2.1], "900 K": [0.0014, 0.014, 0.15, 2.7]}}, "fermi_level_above_the_conduction_band_bottom_eV": {"300 K": [-0.11, -0.05, 0.02, 0.25], "600 K": [-0.27, -0.15, -0.02, 0.24], "900 K": [-0.44, -0.26, -0.07, 0.23]}, "conductivity_mass_in_electron_masses": {"300 K": [1.3, 1.3, 1.3, 1.3], "600 K": [1.3, 1.3, 1.3, 1.3], "900 K": [1.3, 1.3, 1.3, 1.4]}, "seebeck_mass_in_electron_masses": {"300 K": [1.8, 1.8, 1.7, 1.1], "600 K": [1.5, 1.5, 1.4, 1.2], "900 K": [1.3, 1.3, 1.3, 1.2]}, "highest_power_factor_over_relaxation_time_1e10_W_per_m_K2_s": {"300 K": 6.7, "600 K": 14, "900 K": 23}, "doping_at_that_power_factor_per_cm3": {"300 K": 1e+20, "600 K": 2e+20, "900 K": 4e+20}, "seebeck_coefficient_at_that_power_factor_microvolt_per_K": {"300 K": -162, "600 K": -163, "900 K": -155}, "gap_of_these_bands_eV": 2.06}, "ground_state": {"method": "r²SCAN+rVV10", "program": "dft", "energy_above_hull_meV_per_atom": 76, "magnetic_order": "none"}, "notes_on_the_results": {"notes": ["The bands are r²SCAN's, corrected by a fit to HSE06's own levels at 39 k-points. Near the edges the fit misses a point that is left out of it by about 2 meV, on average.", "The bands have a gap of 2.06 eV, against a gap of 1.51 eV in r²SCAN with spin–orbit coupling. HSE06 places f bands only roughly, so these results would be unreliable if the narrow f bands of La lay near a band edge, which this calculation doesn't tell.", "Within 0.3 eV of their bottom, the conduction bands have minima at the zone-boundary point k = (0.5, 0.5, −0.5) (one valley, in one spin–orbit branch), at the zone-boundary point k = (0.5, 0.5, −0.5) (2 valleys, in one spin–orbit branch, 0.01 eV higher), at a point near k = (0.02, 0, −0.15) (2 valleys, in one spin–orbit branch, 0.27 eV higher) and at Γ (one valley, in one spin–orbit branch, 0.29 eV higher). Here k is in the reciprocal axes of the conventional cell. Valleys with a barrier of under 15 meV between them count as one. Where the coupling parts the spins, a valley that is named for a point may lie beside it. Where two bands cross, the interpolation can make the crossing look like a valley.", "The sums count the calculated bands' states within 1.2 eV of the band edges, with BoltzTraP2's limit on the Fermi function's argument (fd._FD_XMAX) set to 60. For the second set, our script finds the mean squared velocity at each energy in bins of 0.005 meV, on up to eight randomly shifted k-meshes.", "BoltzTraP2 interpolated the bands from 874 k-points that symmetry leaves distinct, and misses further points near the edges by about 1 meV. The crystal's lattice planes lie up to 9.1 Å apart, so each k-point near a band edge was put on a line of 16 across the zone, at right angles to those planes. As a check, the sums were repeated with lines of half as many, and with a Fourier series that is smoother from one line to the next, each time with other random shifts. That changes the given tables of Seebeck coefficients and conductivities by 1% or less, with a coefficient's size taken as at least 86 μV/K and at most 500.", "The values without an axis are for grains of all orientations side by side. In so low a symmetry the axes are the conductivity's principal ones, which are found anew at each doping and temperature. It can conduct under 5% as well along the third as it does at best, so the coefficient there is of little use."]}, "run_times": {"this_property": ["r²SCAN single point (15 atoms, 36 k-points): 14 s on 4 vCPUs (AMD EPYC).", "r²SCAN single point (15 atoms, 160 k-points): 12 s on 16 vCPUs (AMD EPYC).", "r²SCAN single point with band energies (15 atoms, 36 k-points, bands at 98 k-points): 14 s on 16 vCPUs (AMD EPYC).", "r²SCAN single point with band energies (15 atoms, 36 k-points, bands at 25 k-points): 20 s on 4 vCPUs (AMD EPYC).", "r²SCAN+SOC single point with band energies, 5 runs (15 atoms, 36 k-points): from 19 s (bands at 9 k-points) to 41 s (bands at 68 k-points) on 16 vCPUs (AMD EPYC), summing to 2.6 min.", "Gaussian-process model of a hybrid's correction to the bands, 3 runs: 1 to 2 s each on 4 vCPUs (AMD EPYC), summing to 5 s.", "HSE06+SOC single point with band energies, 3 runs (15 atoms, 25 k-points, light settings): from 3.4 min to 3.7 min (both of those: bands at 9 k-points) on 16 vCPUs (AMD EPYC), summing to 11 min.", "r²SCAN+SOC single point with band energies, 7 runs (15 atoms, 36 k-points): from 1.9 min (bands at 103 k-points) to 3.4 min (bands at 102 k-points) on 16 vCPUs (Intel Xeon), summing to 17 min.", "BoltzTraP2, band interpolation and Boltzmann transport, 3 runs (15 atoms, 14 bands): from 23 s (445 irreducible k-points) to 29 s (874 irreducible k-points) on 4 vCPUs (AMD EPYC), summing to 79 s.", "BoltzTraP2, band interpolation and search for valleys (15 atoms, 14 bands, 161 irreducible k-points): 4 s on 4 vCPUs (AMD EPYC).", "Together these used 8.4 vCPU-hours."]}}